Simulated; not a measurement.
{"material": "amorphous SiO₂/largely crystalline HfO₂ with an oxide layer of 50% Ca and 50% Mg, at 10.9×10¹⁴ cations/cm²", "family": "thinner and thicker dipole layers between amorphous silica and largely crystalline hafnia", "design": {"dopant": "Ca", "codopant": "Mg", "share": 50, "cations": 12}, "added_cations_1e14_per_cm2": {"Ca": 5.44, "Mg": 5.44}, "method": "Learned potentials made this structure. NEP89 quenched the two films, and PET-MAD relaxed them, and then, with every mass set to 25 u, melted the middle of the stack at 5000 K, held it at 3200 K for 4.5 ps, cooled it to 1400 K in 9 ps and then to 100 K, and relaxed it. r²SCAN at 500 eV (PAW, Γ point, dipole correction) then relaxed it for up to 12 steps, towards 0.12 eV/Å. Atoms tagged 0 stayed where the potentials put them, and those tagged 2 moved as one body. The undoped stacks' and crystalline oxides' values were calculated beforehand in the DFT code, with the same PAW files. A threshold shift is the vacuum step of a blank, which is the same stack with a layer of HfO₂, less this stack's. The blank's layer has as many cations as this one. What HSE06 adds to the blank is taken from a blank with eight. No cell was tested for whether bonds still join the silica to the hafnia.", "check_against_measurements": "At this dose the method failed its check. With La, Al and Y, mean shifts from the blank were 0.37 V off, where predicting no shift gives 0.29, though the three came out in the measured order. From the stack with no layer, which wasn't the check's zero, they were 0.20 V off. The measured values were interpolated or scaled from other doses, and the other elements and quantities are unchecked at this one. No measured shift was compared for Ca. Measured with Mg alone, in other stacks: −0.2 V (Ritzenthaler et al., ICICDT 2015) and −0.5 V (Sato et al., VLSI Symposium 2008), both at unknown doses.", "limits": "There is no silicon channel, gate metal or fixed charge, and the layer was put at the interface by hand. The potentials have no explicit long-range electrostatics. PET-MAD's energies favour large dipoles more than r²SCAN's do, so it probably exaggerates differences between layers. The slab's free faces can set its gap. The melt's height is fixed by an assumed volume for each oxide, which the added thickness mostly repeats.", "note": "This is one small glass. Its step scatters from glass to glass by 0.6 to 1.2 V, depending on the layer, so only the mean of many is a prediction. A state's shares are as the DFT code divides it among the atoms, and another division would give other shares.", "zero_of_the_shifts": "The blank only adds HfO₂ to HfO₂, which should shift nothing, yet its vacuum step lies 0.41 ± 0.05 V from that of the stack with no layer, for an unknown cause. So the zero of these shifts is unsure by about that much, and those from the blank were mostly more negative than the measured ones.", "threshold_shift_of_all_cells_V": {"mean": -1.0, "standard_error": 0.08, "cells": 127, "mean_from_the_stack_with_no_layer": -0.579}, "r2SCAN": {"vacuum_step_hafnia_less_silica_eV": -0.81, "slab_gap_eV": 3.992, "highest_filled_state_shares": {"O": 0.94, "Si": 0.05, "Hf": 0.0, "Mg": 0.0, "Ca": 0.0}, "lowest_empty_state_shares": {"O": 0.39, "Si": 0.0, "Hf": 0.6, "Mg": 0.0, "Ca": 0.0}, "threshold_shift_V": -1.235, "largest_force_left_eV_per_angstrom": 0.301, "dopants": {"Ca": {"effective_coordination_number": 4.53, "oxygen_bond_angstrom": 2.342, "share_of_its_oxygens_on_Si": 0.8, "share_of_its_oxygens_on_Hf": 0.24}, "Mg": {"effective_coordination_number": 4.51, "oxygen_bond_angstrom": 2.038, "share_of_its_oxygens_on_Si": 0.6, "share_of_its_oxygens_on_Hf": 0.5}}, "Si_O_Si_bridges": 37, "oxygens_on_one_Si": 21, "O_O_bonds": 0}, "structure_from_the_learned_potentials": {"cell_angstrom": [10.5, 10.5, 29.0], "elements": "O O O O Si O O Si O O O Si O O Si O O Si O O O O O O O O O O Si O Si O Si O O Si O Si O O O O Si O Si O O Si O O Si Si Si O O Si O O O O O Si Si O Si Si O Si Si Si O O O O O O O O O O Hf Hf Hf Hf Hf O Hf O O Hf Hf O O O O O O O O Hf O O O Hf Hf O Hf O O Hf Hf O Hf O O Hf O O O O O O Hf O O Hf Hf Hf O O Hf Hf Hf O Hf O O O O O O O O O Mg O O Mg O Ca Ca Mg O Mg O O Ca O O Ca Mg O O O Ca O Mg Ca", "tags": "010000101011000010001100101101100111011101101010101010001111111000110110212121212221211122121222221122121221111222212111122112112111222211111221111111111111111111111111", "positions_angstrom": [[1.927, 1.31, 7.556], [7.105, 6.692, 14.641], [3.949, 4.829, 5.784], [0.362, 1.265, 5.435], [1.901, 1.433, 5.923], [4.692, 8.739, 5.3], [0.894, 6.409, 13.067], [2.369, 4.428, 5.914], [9.338, 0.494, 11.516], [0.579, 6.617, 7.358], [1.261, 3.903, 11.871], [4.528, 4.266, 10.898], [9.398, 4.539, 7.136], [5.057, 4.369, 7.985], [8.849, 8.543, 5.98], [2.846, 0.21, 5.408], [2.002, 8.657, 13.477], [0.757, 1.27, 8.672], [10.086, 7.746, 5.259], [2.122, 8.178, 5.779], [0.781, 10.498, 9.669], [5.781, 4.404, 16.061], [7.41, 8.107, 5.347], [7.438, 3.297, 8.361], [5.542, 1.585, 8.006], [5.612, 6.641, 6.594], [4.755, 7.761, 9.184], [0.425, 5.009, 9.507], [5.364, 5.053, 6.554], [8.146, 0.946, 14.383], [2.667, 10.016, 12.929], [6.166, 9.104, 7.419], [8.04, 3.655, 6.884], [10.209, 2.768, 13.768], [7.716, 3.476, 13.352], [7.882, 8.365, 8.771], [9.86, 1.13, 7.868], [0.24, 10.305, 11.202], [3.799, 9.655, 11.826], [0.957, 2.556, 9.616], [2.357, 2.89, 5.361], [8.007, 9.618, 9.63], [4.722, 3.167, 15.819], [6.804, 4.389, 6.073], [8.724, 2.433, 14.225], [1.598, 4.3, 7.37], [9.872, 8.342, 13.952], [5.981, 8.136, 6.111], [6.159, 0.578, 11.994], [1.528, 5.65, 5.16], [5.319, 9.845, 11.357], [9.491, 1.085, 6.28], [5.78, 3.008, 8.551], [8.904, 10.156, 5.829], [3.611, 9.394, 7.606], [0.962, 7.053, 5.841], [4.436, 3.815, 12.44], [7.211, 7.048, 9.407], [5.241, 5.766, 10.842], [1.456, 0.397, 12.204], [5.586, 3.198, 10.205], [5.834, 7.687, 14.894], [0.572, 7.989, 12.968], [8.875, 8.168, 7.554], [4.966, 9.235, 8.497], [0.256, 5.11, 7.874], [3.09, 4.275, 10.103], [5.778, 7.161, 10.281], [3.306, 9.262, 6.007], [1.483, 3.948, 10.291], [5.266, 10.202, 9.742], [8.444, 2.309, 6.06], [2.4, 6.636, 23.778], [3.977, 0.27, 18.149], [2.396, 1.386, 23.781], [4.375, 2.924, 17.437], [5.898, 9.076, 23.837], [0.637, 10.404, 18.33], [4.145, 1.426, 21.827], [4.407, 6.962, 14.651], [9.399, 5.264, 22.307], [4.148, 2.679, 23.411], [0.65, 7.928, 23.408], [9.433, 3.995, 17.326], [7.647, 7.928, 23.408], [2.2, 5.711, 15.96], [0.631, 6.34, 19.737], [9.701, 7.802, 19.606], [7.648, 1.428, 21.826], [0.649, 2.678, 23.409], [0.663, 1.479, 19.672], [2.399, 9.076, 23.84], [4.05, 5.552, 18.037], [0.65, 4.15, 22.02], [0.644, 1.427, 21.825], [2.399, 3.827, 23.838], [9.397, 6.632, 23.779], [7.646, 6.678, 21.824], [5.69, 2.944, 19.75], [2.499, 9.389, 18.426], [5.897, 6.635, 23.779], [9.399, 3.824, 23.832], [5.932, 0.145, 16.471], [2.401, 0.014, 22.312], [9.267, 9.426, 18.475], [5.898, 1.386, 23.781], [5.898, 5.265, 22.308], [2.449, 0.3, 20.233], [9.342, 5.384, 20.243], [7.838, 6.71, 19.731], [4.043, 1.679, 19.546], [7.648, 9.401, 22.021], [5.898, 0.015, 22.311], [9.399, 9.072, 23.832], [5.899, 3.826, 23.835], [7.673, 1.732, 19.594], [4.146, 6.676, 21.822], [0.573, 5.258, 18.061], [7.354, 8.481, 18.959], [7.467, 3.055, 18.001], [5.881, 5.747, 20.055], [4.148, 4.149, 22.021], [4.148, 7.927, 23.409], [7.894, 0.42, 18.046], [7.563, 5.675, 18.032], [7.649, 2.679, 23.409], [5.861, 9.648, 18.111], [5.89, 4.363, 18.269], [4.148, 9.399, 22.022], [2.398, 5.362, 20.253], [2.209, 4.139, 17.175], [3.92, 6.651, 19.726], [9.4, 0.014, 22.309], [0.652, 9.401, 22.022], [2.399, 5.264, 22.308], [7.648, 4.151, 22.02], [5.96, 0.357, 19.955], [2.084, 7.779, 19.586], [9.325, 0.318, 20.221], [9.267, 8.377, 16.854], [2.264, 2.664, 19.081], [9.399, 1.382, 23.781], [0.647, 6.675, 21.824], [9.17, 5.465, 15.92], [3.7, 6.993, 16.512], [0.62, 3.126, 16.662], [8.441, 2.985, 15.757], [5.926, 2.506, 12.937], [6.031, 8.329, 11.403], [8.11, 9.586, 13.195], [3.004, 5.522, 13.81], [7.4, 1.353, 16.304], [9.639, 2.684, 19.173], [5.046, 0.154, 14.807], [0.258, 8.678, 11.496], [5.48, 2.134, 14.83], [1.85, 2.327, 13.625], [5.992, 9.088, 14.092], [3.268, 0.491, 14.036], [9.938, 4.76, 12.786], [7.901, 7.03, 16.492], [2.329, 8.412, 16.78], [4.41, 8.346, 18.817], [5.897, 7.916, 16.56], [0.445, 7.225, 15.853], [3.222, 3.48, 15.251], [7.426, 4.771, 15.002], [7.616, 1.168, 10.062]]}, "structure_after_r2SCAN": {"cell_angstrom": [10.5, 10.5, 29.0], "elements": "O O O O Si O O Si O O O Si O O Si O O Si O O O O O O O O O O Si O Si O Si O O Si O Si O O O O Si O Si O O Si O O Si Si Si O O Si O O O O O Si Si O Si Si O Si Si Si O O O O O O O O O O Hf Hf Hf Hf Hf O Hf O O Hf Hf O O O O O O O O Hf O O O Hf Hf O Hf O O Hf Hf O Hf O O Hf O O O O O O Hf O O Hf Hf Hf O O Hf Hf Hf O Hf O O O O O O O O O Mg O O Mg O Ca Ca Mg O Mg O O Ca O O Ca Mg O O O Ca O Mg Ca", "tags": "010000101011000010001100101101100111011101101010101010001111111000110110212121212221211122121222221122121221111222212111122112112111222211111221111111111111111111111111", "positions_angstrom": [[1.927, 1.31, 7.556], [6.489, 7.092, 14.481], [3.949, 4.829, 5.784], [0.362, 1.265, 5.435], [1.901, 1.433, 5.923], [4.692, 8.739, 5.3], [-0.012, 6.454, 12.6], [2.369, 4.428, 5.914], [9.175, 1.022, 11.147], [0.579, 6.617, 7.358], [1.169, 3.977, 11.855], [4.521, 4.25, 10.905], [9.398, 4.539, 7.136], [5.057, 4.369, 7.985], [8.849, 8.543, 5.98], [2.846, 0.21, 5.408], [1.535, 8.472, 13.015], [0.757, 1.27, 8.672], [10.086, 7.746, 5.259], [2.122, 8.178, 5.779], [0.706, 10.468, 9.618], [5.196, 4.698, 15.836], [7.41, 8.107, 5.347], [7.438, 3.297, 8.361], [5.562, 1.569, 8.036], [5.612, 6.641, 6.594], [4.783, 7.73, 9.132], [0.381, 4.974, 9.504], [5.364, 5.053, 6.554], [7.486, 1.326, 14.179], [2.223, 9.929, 12.784], [6.166, 9.104, 7.419], [8.04, 3.655, 6.884], [9.776, 2.923, 13.655], [7.355, 3.806, 13.254], [7.905, 8.373, 8.802], [9.86, 1.13, 7.868], [-0.141, 10.476, 11.03], [3.469, 9.753, 11.754], [1.038, 2.54, 9.626], [2.357, 2.89, 5.361], [7.923, 9.684, 9.56], [4.09, 3.512, 15.589], [6.804, 4.389, 6.073], [8.282, 2.742, 14.154], [1.598, 4.3, 7.37], [9.517, 8.534, 13.909], [5.981, 8.136, 6.111], [5.9, 0.578, 12.016], [1.528, 5.65, 5.16], [5.051, 9.83, 11.434], [9.491, 1.085, 6.28], [5.78, 3.018, 8.533], [8.904, 10.156, 5.829], [3.611, 9.394, 7.606], [0.962, 7.053, 5.841], [4.371, 3.721, 12.39], [7.241, 7.085, 9.517], [5.262, 5.736, 10.828], [1.047, 0.386, 12.127], [5.564, 3.195, 10.167], [5.059, 7.875, 14.675], [-0.054, 8.054, 12.711], [8.875, 8.168, 7.554], [4.966, 9.235, 8.497], [0.256, 5.11, 7.874], [3.074, 4.338, 10.102], [5.739, 7.166, 10.302], [3.306, 9.262, 6.007], [1.496, 3.95, 10.285], [5.136, 10.165, 9.79], [8.444, 2.309, 6.06], [1.606, 7.025, 23.61], [3.224, 0.665, 17.955], [1.602, 1.776, 23.612], [3.626, 3.354, 17.194], [5.104, 9.465, 23.668], [-0.111, 10.755, 18.129], [3.351, 1.815, 21.658], [3.717, 7.068, 14.335], [8.605, 5.654, 22.138], [3.355, 3.068, 23.242], [-0.144, 8.317, 23.24], [8.853, 4.278, 17.255], [6.853, 8.318, 23.24], [1.444, 6.005, 15.708], [-0.132, 6.689, 19.56], [8.959, 8.104, 19.103], [6.854, 1.818, 21.657], [-0.145, 3.067, 23.241], [-0.057, 1.806, 19.513], [1.605, 9.466, 23.672], [3.257, 5.917, 17.842], [-0.144, 4.539, 21.852], [-0.15, 1.816, 21.656], [1.605, 4.216, 23.67], [8.603, 7.022, 23.61], [6.852, 7.067, 21.655], [4.934, 3.288, 19.531], [1.749, 9.734, 18.229], [5.103, 7.024, 23.61], [8.605, 4.213, 23.663], [5.398, 0.277, 16.358], [1.607, 0.404, 22.143], [8.48, 9.873, 18.208], [5.104, 1.775, 23.612], [5.104, 5.654, 22.139], [1.677, 0.625, 20.06], [8.54, 5.793, 20.049], [7.051, 7.136, 19.566], [3.29, 2.029, 19.433], [6.854, 9.79, 21.852], [5.104, 0.404, 22.142], [8.605, 9.462, 23.663], [5.105, 4.216, 23.667], [6.96, 2.203, 19.455], [3.352, 7.065, 21.653], [-0.043, 5.572, 17.909], [6.618, 8.966, 18.866], [6.836, 3.634, 17.941], [5.069, 6.086, 19.937], [3.354, 4.538, 21.853], [3.354, 8.316, 23.24], [7.184, 0.971, 17.909], [6.531, 6.28, 17.895], [6.855, 3.068, 23.241], [5.073, 10.037, 18.09], [5.133, 4.768, 18.089], [3.354, 9.788, 21.853], [1.63, 5.735, 20.097], [1.586, 4.475, 16.962], [3.139, 6.999, 19.557], [8.606, 0.404, 22.14], [-0.142, 9.79, 21.854], [1.605, 5.653, 22.14], [6.854, 4.54, 21.851], [5.168, 0.734, 19.833], [1.303, 8.137, 19.387], [8.58, 0.674, 20.044], [8.297, 8.982, 16.479], [1.553, 3.006, 18.98], [8.605, 1.772, 23.613], [-0.146, 7.065, 21.656], [8.389, 5.851, 16.055], [2.966, 7.293, 16.231], [0.018, 3.379, 16.574], [7.94, 3.238, 15.684], [5.758, 2.426, 13.008], [5.796, 8.319, 11.466], [7.52, 9.576, 13.722], [2.133, 5.76, 13.536], [6.648, 1.718, 16.096], [8.948, 3.076, 19.097], [4.332, 0.3, 14.834], [-0.468, 8.891, 11.353], [4.884, 2.3, 14.844], [1.386, 2.304, 13.543], [5.224, 9.31, 13.921], [2.61, 0.332, 14.047], [9.502, 4.556, 12.112], [7.047, 7.441, 16.391], [1.597, 8.715, 16.612], [3.648, 8.733, 18.727], [4.951, 8.124, 16.318], [-0.35, 7.516, 15.86], [2.614, 3.78, 14.954], [6.904, 5.149, 14.828], [7.226, 1.138, 10.058]]}, "run_times": ["melt and quench of 2 cells with the learned potential PET-MAD, 64 runs (168 atoms): 3,122 to 6,261 s each on 4 vCPUs (AMD EPYC, Intel Xeon).", "r²SCAN relaxation, 127 runs (168 atoms): 114 to 1,164 s each on 16 vCPUs (AMD EPYC, Intel Xeon).", "HSE06 single point, 4 runs (168 atoms): 612 to 856 s each on 16 vCPUs (AMD EPYC, Intel Xeon)."]}